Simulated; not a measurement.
{"pair": "Cr–Zr", "atomic_numbers": [24, 40], "series": ["Short-range repulsion between Cr and another atom", "Short-range repulsion between Zr and another atom"], "about": "The energy of two neutral atoms as they're pushed together, over that of the separate atoms in the same method. It sets how an ion scatters and slows in plasma etching, sputtering and implantation. Each value is that of the lowest electronic state found with the nuclei at rest. A real collision can be too fast to stay in that state, and can eject electrons, and in a solid the neighbours change the last few eV.", "method": "All-electron calculations in PySCF, spin-unrestricted, with scalar relativity (spin-free X2C), Gaussian nuclei, density fitting and no spin–orbit coupling. The basis is Dyall's uncontracted all-electron triple-zeta one, to which we added even-tempered diffuse functions, and d and f functions in its gaps. It has no counterpoise correction. Of the functionals, r²SCAN is the main one, and only ωB97M-V has a term for dispersion.", "search": "At each distance r²SCAN searched the spins and the numbers of filled σ, π, δ and φ orbitals, in the like double-zeta basis, with real orbitals and the symmetry C2v. It moved one electron at a time, tried the neighbouring distances' configurations and orbitals, and tried opposite spins on the two atoms. The other methods ranked up to twelve of its configurations within 2 eV of its lowest, in that basis. Its own lowest few and each of theirs were then run in the triple-zeta basis, where each method gives its lowest. They all start from r²SCAN's orbitals, so they can miss a state that it puts higher or lacks, as where Hartree–Fock would part the two spins further, or slide into another of the same symmetry. No solution's stability was tested, so one may be a saddle point, and too high. For each free atom, up to eight within 2 eV were run in every method. A d-block atom was also run from every high-spin filling of its s and d orbitals, and of their hybrids. Under about 100 eV, Hartree–Fock then made a like search of its own for the pair, and gives the lower of its two results. MP2 and CCSD(T) weren't run on that search's states.", "correlated_methods": "CCSD(T) is unrestricted MP2 in the triple-zeta basis, plus the difference between CCSD(T) and MP2 in the double-zeta one, without its highest empty orbitals. For the pair it's the lowest over the configurations that are lowest in r²SCAN, ωB97M-V or MP2. A run with an amplitude over 0.6 has broken down, and isn't counted, for the pair or for an atom. CCSD(T) also needs the same Hartree–Fock determinant in both bases. So under 100 eV it isn't given where a jump in the difference between their MP2 correlation energies suggests otherwise, as at about 0.2% of points. MP2 and CCSD(T) correlate the outer 36 of the 64 electrons, and are given only at distances where a gap still lies between those and the rest. In MP2 tests of four heavy pairs that freeze shallow shells, that raised the repulsion by up to 4% at 20 to 110 eV, and by up to 16% at a few eV.", "formulas": "ZBL, Kr–C and Molière aren't calculations of this pair. They're the general screened Coulomb formulas that simulators of sputtering and implantation use, with the last two on Firsov's screening length, as in SDTrimSP's manual (Mutzke et al., report IPP 2019-02).", "numerical_checks": "A sample of 89 pairs was searched again, about twice as widely. Atoms with open d shells are the hardest to search, and there is one such atom in 39 of those pairs, and two in 14. Of the sample's 1845 distances, the second search was over 0.05 eV lower at 5 (at worst by 0.08 eV, for Mg–La at 2.2 Å, or 4% of its energy of 2.11 eV), and the first at 4 (at worst by 0.12 eV, for Br–Zr at 2 Å, or 7.1% of its energy of -1.67 eV). At 24 test geometries of 12 pairs, a much finer grid, exact integrals on the same density, and dropping fewer nearly dependent functions each moved r²SCAN's repulsion by at most 0.004 eV, and at most 0.7%.", "lab_check": "This sort of pair hasn't been checked against measurements, which we have only for pairs of noble gases. Pairs of noble gases missed our check against 26 curves of 14 pairs, which were fitted to the scattering of fast beams between 1954 and 1974, and mostly come from one review (Leonas, Sov. Phys. Usp. 15, 266 (1973)). At the middles of those curves, from 0.4 to 78 eV, r²SCAN's closest approach is off by a mean 5.4% (the mark was 5%, the signed mean is +3.7% and the worst 13%), CCSD(T)'s by 5.4% and the ZBL formula's by 9.7%. In its changes between pairs, of a mean 0.61 Å, r²SCAN is off by 21% (the mark was a third), with the right sign in 219 of the 222 over 0.1 Å.", "doubts": ["CCSD(T) puts the free Zr atom's configuration that is lowest in r²SCAN 0.7 eV over another. So the two methods' curves end in unlike atoms, and r²SCAN's last few eV are less sure, as are the formulas' errors against them.", "Some of these results are doubtful; see the notes after them."], "free_atoms_in_r²SCAN": {"Cr": {"spin": 6, "highest_filled_level_eV": -3.82}, "Zr": {"spin": 4, "highest_filled_level_eV": -3.19, "spin_in_other_methods": {"LDA": 2, "ωB97M-V": 2, "Hartree–Fock": 2, "MP2": 2, "CCSD(T)": 2}}}, "energies_eV": [{"distance_Å": 0.25, "r²SCAN": 9898.5, "LDA": 9875.4, "PBE0": 9892.7, "ωB97M-V": 9897.7, "Hartree–Fock": 9907.6, "ZBL": 10039.1, "Kr–C": 9899.1, "Molière": 9901.8}, {"distance_Å": 0.3, "r²SCAN": 6583.3, "LDA": 6562.9, "PBE0": 6579.3, "ωB97M-V": 6583.5, "Hartree–Fock": 6595.2, "ZBL": 6509.7, "Kr–C": 6464.9, "Molière": 6695.0}, {"distance_Å": 0.35, "r²SCAN": 4390.9, "LDA": 4376.0, "PBE0": 4387.7, "ωB97M-V": 4391.0, "Hartree–Fock": 4397.8, "MP2": 4393.5, "CCSD(T)": 4394.5, "ZBL": 4405.9, "Kr–C": 4396.6, "Molière": 4737.5}, {"distance_Å": 0.4, "r²SCAN": 3034.4, "LDA": 3022.3, "PBE0": 3032.3, "ωB97M-V": 3034.8, "Hartree–Fock": 3040.7, "MP2": 3035.8, "CCSD(T)": 3036.9, "ZBL": 3083.6, "Kr–C": 3083.9, "Molière": 3461.5}, {"distance_Å": 0.45, "r²SCAN": 2178.5, "LDA": 2167.6, "PBE0": 2177.0, "ωB97M-V": 2178.7, "Hartree–Fock": 2186.6, "MP2": 2178.2, "CCSD(T)": 2180.1, "ZBL": 2217.1, "Kr–C": 2217.5, "Molière": 2588.3}, {"distance_Å": 0.5, "r²SCAN": 1599.1, "LDA": 1588.7, "PBE0": 1597.5, "ωB97M-V": 1598.7, "Hartree–Fock": 1607.1, "MP2": 1597.3, "CCSD(T)": 1599.6, "ZBL": 1629.5, "Kr–C": 1627.6, "Molière": 1968.8}, {"distance_Å": 0.6, "r²SCAN": 902.7, "LDA": 894.7, "PBE0": 901.4, "ωB97M-V": 902.4, "Hartree–Fock": 909.0, "MP2": 901.5, "CCSD(T)": 903.2, "ZBL": 927.1, "Kr–C": 921.5, "Molière": 1180.9}, {"distance_Å": 0.7, "r²SCAN": 525.6, "LDA": 518.9, "PBE0": 525.1, "ωB97M-V": 525.8, "Hartree–Fock": 533.0, "MP2": 524.0, "CCSD(T)": 526.2, "ZBL": 555.8, "Kr–C": 549.5, "Molière": 732.1}, {"distance_Å": 0.8, "r²SCAN": 298.7, "LDA": 293.1, "PBE0": 298.4, "ωB97M-V": 299.0, "Hartree–Fock": 306.2, "MP2": 295.3, "CCSD(T)": 299.0, "ZBL": 346.3, "Kr–C": 340.7, "Molière": 464.2}, {"distance_Å": 0.9, "r²SCAN": 171.9, "LDA": 167.0, "PBE0": 171.6, "ωB97M-V": 172.0, "Hartree–Fock": 180.3, "MP2": 168.4, "CCSD(T)": 172.1, "ZBL": 222.4, "Kr–C": 217.5, "Molière": 299.2}, {"distance_Å": 1.0, "r²SCAN": 100.8, "LDA": 96.42, "PBE0": 100.7, "ωB97M-V": 101.0, "Hartree–Fock": 109.5, "MP2": 96.96, "CCSD(T)": 101.0, "ZBL": 146.4, "Kr–C": 142.0, "Molière": 195.3}, {"distance_Å": 1.1, "r²SCAN": 59.63, "LDA": 55.47, "PBE0": 59.59, "ωB97M-V": 59.81, "Hartree–Fock": 68.76, "MP2": 55.12, "CCSD(T)": 59.76, "ZBL": 98.36, "Kr–C": 94.35, "Molière": 128.8}, {"distance_Å": 1.2, "r²SCAN": 34.85, "LDA": 30.82, "PBE0": 34.9, "ωB97M-V": 35.11, "Hartree–Fock": 44.44, "MP2": 29.46, "CCSD(T)": 34.88, "ZBL": 67.34, "Kr–C": 63.52, "Molière": 85.63}, {"distance_Å": 1.3, "r²SCAN": 19.7, "LDA": 15.77, "PBE0": 19.86, "ωB97M-V": 20.05, "Hartree–Fock": 29.03, "MP2": 13.23, "CCSD(T)": 19.59, "ZBL": 46.87, "Kr–C": 43.21, "Molière": 57.34}, {"distance_Å": 1.4, "r²SCAN": 10.58, "LDA": 6.74, "PBE0": 10.86, "ωB97M-V": 11.05, "Hartree–Fock": 19.49, "MP2": 2.888, "CCSD(T)": 10.31, "ZBL": 33.13, "Kr–C": 29.64, "Molière": 38.63}, {"distance_Å": 1.5, "r²SCAN": 5.027, "LDA": 1.612, "PBE0": 5.42, "ωB97M-V": 5.812, "Hartree–Fock": 13.34, "MP2": -3.566, "CCSD(T)": 4.921, "ZBL": 23.75, "Kr–C": 20.47, "Molière": 26.15}, {"distance_Å": 1.6, "r²SCAN": 1.868, "LDA": -1.394, "PBE0": 2.378, "ωB97M-V": 2.781, "Hartree–Fock": 9.312, "MP2": -7.087, "CCSD(T)": 2.059, "ZBL": 17.24, "Kr–C": 14.22, "Molière": 17.79}, {"distance_Å": 1.8, "r²SCAN": -0.518, "LDA": -3.582, "PBE0": -0.143, "ωB97M-V": 0.162, "Hartree–Fock": 4.83, "MP2": -2.074, "CCSD(T)": -0.52, "ZBL": 9.411, "Kr–C": 6.953, "Molière": 8.32}, {"distance_Å": 2.0, "r²SCAN": -1.081, "LDA": -3.865, "PBE0": -0.749, "ωB97M-V": -0.422, "Hartree–Fock": 2.711, "MP2": 0.44, "CCSD(T)": -1.103, "ZBL": 5.342, "Kr–C": 3.447, "Molière": 3.94}], "closest_approach": {"about": "The turning point of a head-on collision with that energy in the centre-of-mass frame, by interpolating each method's energies.", "values": [{"energy_eV": 1, "distance_Å": {"r²SCAN": 1.647, "LDA": 1.516, "PBE0": 1.676, "ωB97M-V": 1.701, "MP2": 1.424, "CCSD(T)": 1.655, "ZBL": 2.659, "Kr–C": 2.36, "Molière": 2.374}, "formulas'_errors_in_%_of_r²SCAN's_distance": {"ZBL": 61.5, "Kr–C": 43.3, "Molière": 44.2}, "of_the_methods_but_Hartree–Fock": {"spread_in_%_of_r²SCAN's_distance": 16.8, "against_ZBL": "all stop the atoms closer together"}}, {"energy_eV": 3, "distance_Å": {"r²SCAN": 1.556, "LDA": 1.467, "PBE0": 1.574, "ωB97M-V": 1.591, "Hartree–Fock": 1.963, "MP2": 1.399, "CCSD(T)": 1.56, "ZBL": 2.216, "Kr–C": 2.04, "Molière": 2.074}, "formulas'_errors_in_%_of_r²SCAN's_distance": {"ZBL": 42.5, "Kr–C": 31.1, "Molière": 33.3}, "of_the_methods_but_Hartree–Fock": {"spread_in_%_of_r²SCAN's_distance": 12.3, "against_ZBL": "all stop the atoms closer together"}}, {"energy_eV": 10, "distance_Å": {"r²SCAN": 1.408, "LDA": 1.357, "PBE0": 1.413, "ωB97M-V": 1.416, "Hartree–Fock": 1.58, "MP2": 1.327, "CCSD(T)": 1.405, "ZBL": 1.779, "Kr–C": 1.698, "Molière": 1.751}, "formulas'_errors_in_%_of_r²SCAN's_distance": {"ZBL": 26.3, "Kr–C": 20.6, "Molière": 24.3}, "of_the_methods_but_Hartree–Fock": {"spread_in_%_of_r²SCAN's_distance": 6.4, "against_ZBL": "all stop the atoms closer together"}}, {"energy_eV": 30, "distance_Å": {"r²SCAN": 1.227, "LDA": 1.204, "PBE0": 1.227, "ωB97M-V": 1.229, "Hartree–Fock": 1.292, "MP2": 1.197, "CCSD(T)": 1.227, "ZBL": 1.429, "Kr–C": 1.397, "Molière": 1.465}, "formulas'_errors_in_%_of_r²SCAN's_distance": {"ZBL": 16.5, "Kr–C": 13.8, "Molière": 19.4}, "of_the_methods_but_Hartree–Fock": {"spread_in_%_of_r²SCAN's_distance": 2.6, "against_ZBL": "all stop the atoms closer together"}}, {"energy_eV": 100, "distance_Å": {"r²SCAN": 1.002, "LDA": 0.993, "PBE0": 1.001, "ωB97M-V": 1.002, "Hartree–Fock": 1.019, "MP2": 0.994, "CCSD(T)": 1.002, "ZBL": 1.096, "Kr–C": 1.086, "Molière": 1.162}, "formulas'_errors_in_%_of_r²SCAN's_distance": {"ZBL": 9.4, "Kr–C": 8.4, "Molière": 16.0}, "of_the_methods_but_Hartree–Fock": {"spread_in_%_of_r²SCAN's_distance": 0.9, "against_ZBL": "all stop the atoms closer together"}}, {"energy_eV": 300, "distance_Å": {"r²SCAN": 0.799, "LDA": 0.796, "PBE0": 0.799, "ωB97M-V": 0.799, "Hartree–Fock": 0.804, "MP2": 0.797, "CCSD(T)": 0.799, "ZBL": 0.832, "Kr–C": 0.828, "Molière": 0.899}, "formulas'_errors_in_%_of_r²SCAN's_distance": {"ZBL": 4.1, "Kr–C": 3.6, "Molière": 12.5}, "of_the_methods_but_Hartree–Fock": {"spread_in_%_of_r²SCAN's_distance": 0.4, "against_ZBL": "all stop the atoms closer together"}}, {"energy_eV": 1000, "distance_Å": {"r²SCAN": 0.582, "LDA": 0.58, "PBE0": 0.581, "ωB97M-V": 0.581, "Hartree–Fock": 0.583, "MP2": 0.581, "CCSD(T)": 0.582, "ZBL": 0.586, "Kr–C": 0.585, "Molière": 0.634}, "formulas'_errors_in_%_of_r²SCAN's_distance": {"ZBL": 0.8, "Kr–C": 0.6, "Molière": 9.0}, "of_the_methods_but_Hartree–Fock": {"spread_in_%_of_r²SCAN's_distance": 0.3, "against_ZBL": "all stop the atoms closer together"}}, {"energy_eV": 3000, "distance_Å": {"r²SCAN": 0.4016, "LDA": 0.4011, "PBE0": 0.4015, "ωB97M-V": 0.4017, "Hartree–Fock": 0.4019, "MP2": 0.4017, "CCSD(T)": 0.4018, "ZBL": 0.404, "Kr–C": 0.4041, "Molière": 0.4242}, "formulas'_errors_in_%_of_r²SCAN's_distance": {"ZBL": 0.6, "Kr–C": 0.6, "Molière": 5.6}, "of_the_methods_but_Hartree–Fock": {"spread_in_%_of_r²SCAN's_distance": 0.2, "against_ZBL": "all stop the atoms closer together"}}]}, "momentum_transfer_cross_section": {"about": "The classical scattering integral of 1 − cos θ over the impact area, at that energy in the centre-of-mass frame, by our own quadrature. A calculated curve counts only where it's positive, so the pair's attraction is left out. The nuclear stopping is the energy that the moving atom loses to one at rest, integrated over the impact area, and so is that area times half its loss in a head-on collision. It's for the elements' mean masses, and leaves out electronic stopping.", "values": [{"energy_eV": 100, "area_Å²": {"r²SCAN": 3.61, "LDA": 3.54, "PBE0": 3.6, "ωB97M-V": 3.6, "MP2": 3.56, "CCSD(T)": 3.61, "ZBL": 4.43, "Kr–C": 4.33, "Molière": 4.89}, "formulas'_errors_in_%_of_r²SCAN's_area": {"ZBL": 23.0, "Kr–C": 20.2, "Molière": 35.7}, "nuclear_stopping": {"Cr on Zr": {"energy_in_the_laboratory_eV": 157, "eV_Å²": {"r²SCAN": 262.0, "ZBL": 322.0}}, "Zr on Cr": {"energy_in_the_laboratory_eV": 275, "eV_Å²": {"r²SCAN": 459.0, "ZBL": 565.0}}}}, {"energy_eV": 300, "area_Å²": {"r²SCAN": 2.35, "LDA": 2.33, "PBE0": 2.35, "ωB97M-V": 2.35, "MP2": 2.35, "CCSD(T)": 2.35, "ZBL": 2.63, "Kr–C": 2.6, "Molière": 3.04}, "formulas'_errors_in_%_of_r²SCAN's_area": {"ZBL": 11.9, "Kr–C": 10.8, "Molière": 29.5}, "nuclear_stopping": {"Cr on Zr": {"energy_in_the_laboratory_eV": 471, "eV_Å²": {"r²SCAN": 512.0, "ZBL": 573.0}}, "Zr on Cr": {"energy_in_the_laboratory_eV": 826, "eV_Å²": {"r²SCAN": 898.0, "ZBL": 1000.0}}}}, {"energy_eV": 1000, "area_Å²": {"r²SCAN": 1.33, "LDA": 1.32, "PBE0": 1.33, "ωB97M-V": 1.33, "MP2": 1.33, "CCSD(T)": 1.33, "ZBL": 1.36, "Kr–C": 1.35, "Molière": 1.61}, "formulas'_errors_in_%_of_r²SCAN's_area": {"ZBL": 2.4, "Kr–C": 1.9, "Molière": 20.9}, "nuclear_stopping": {"Cr on Zr": {"energy_in_the_laboratory_eV": 1570, "eV_Å²": {"r²SCAN": 964.0, "ZBL": 988.0}}, "Zr on Cr": {"energy_in_the_laboratory_eV": 2754, "eV_Å²": {"r²SCAN": 1690.0, "ZBL": 1730.0}}}}, {"energy_eV": 3000, "area_Å²": {"r²SCAN": 0.673, "LDA": 0.671, "PBE0": 0.672, "ωB97M-V": 0.673, "MP2": 0.674, "CCSD(T)": 0.673, "ZBL": 0.677, "Kr–C": 0.677, "Molière": 0.775}, "formulas'_errors_in_%_of_r²SCAN's_area": {"ZBL": 0.7, "Kr–C": 0.7, "Molière": 15.2}, "nuclear_stopping": {"Cr on Zr": {"energy_in_the_laboratory_eV": 4710, "eV_Å²": {"r²SCAN": 1470.0, "ZBL": 1480.0}}, "Zr on Cr": {"energy_in_the_laboratory_eV": 8263, "eV_Å²": {"r²SCAN": 2570.0, "ZBL": 2590.0}}}}]}, "electronic_states": {"about": "In r²SCAN. The screening is the energy as a share of the bare nuclei's repulsion. The spin is the excess of electrons with one spin over those with the other, or 2S. Where S² is well over S(S + 1), the determinant mixes several spin states, and its spin needn't be the true ground state's. Other methods' spins are given where their lowest configuration's differs. A dipole is positive if the second atom's end is. The next configuration's energy is over the lowest's, and is given only where one that was run lies within 1 eV. It has to differ in its numbers of σ, π, δ or φ electrons, or of doubly filled orbitals.", "values": [{"distance_Å": 0.25, "screening": 0.179, "electrons": "26 σ, 26 π, 12 δ", "spin": 2, "S²": 2.01, "highest_filled_level_eV": -5.15, "dipole_D": 3.96, "starts_tried": 11}, {"distance_Å": 0.3, "screening": 0.143, "electrons": "26 σ, 26 π, 12 δ", "spin": 2, "S²": 2.3, "highest_filled_level_eV": -5.49, "dipole_D": 3.75, "next_configuration_eV": 0.8, "starts_tried": 17}, {"distance_Å": 0.35, "screening": 0.111, "electrons": "27 σ, 26 π, 11 δ", "spin": 4, "S²": 6.01, "highest_filled_level_eV": -5.42, "dipole_D": 2.31, "next_configuration_eV": 0.91, "starts_tried": 20}, {"distance_Å": 0.4, "screening": 0.0878, "electrons": "27 σ, 26 π, 11 δ", "spin": 4, "S²": 6.01, "highest_filled_level_eV": -4.39, "dipole_D": 1.64, "starts_tried": 30}, {"distance_Å": 0.45, "screening": 0.0709, "electrons": "27 σ, 28 π, 9 δ", "spin": 2, "S²": 2.01, "highest_filled_level_eV": -5.02, "dipole_D": -0.11, "next_configuration_eV": 0.0, "starts_tried": 20}, {"distance_Å": 0.5, "screening": 0.0578, "electrons": "28 σ, 28 π, 8 δ", "spin": 0, "S²": 0.0, "highest_filled_level_eV": -3.9, "dipole_D": -2.4, "next_configuration_eV": 0.32, "starts_tried": 14}, {"distance_Å": 0.6, "screening": 0.0392, "electrons": "28 σ, 28 π, 8 δ", "spin": 0, "S²": 0.0, "highest_filled_level_eV": -3.05, "dipole_D": -4.96, "starts_tried": 13}, {"distance_Å": 0.7, "screening": 0.0266, "electrons": "28 σ, 28 π, 8 δ", "spin": 0, "S²": 0.21, "highest_filled_level_eV": -2.75, "dipole_D": -3.59, "spin_in_other_methods": {"Hartree–Fock": 2}, "next_configuration_eV": 0.64, "starts_tried": 9}, {"distance_Å": 0.8, "screening": 0.0173, "electrons": "28 σ, 28 π, 8 δ", "spin": 0, "S²": 0.07, "highest_filled_level_eV": -2.8, "dipole_D": -0.48, "spin_in_other_methods": {"Hartree–Fock": 2}, "next_configuration_eV": 0.81, "starts_tried": 8}, {"distance_Å": 0.9, "screening": 0.0112, "electrons": "28 σ, 28 π, 8 δ", "spin": 0, "S²": 0.0, "highest_filled_level_eV": -4.36, "dipole_D": 0.29, "starts_tried": 5}, {"distance_Å": 1.0, "screening": 0.00729, "electrons": "28 σ, 28 π, 8 δ", "spin": 0, "S²": 0.0, "highest_filled_level_eV": -5.26, "dipole_D": 0.39, "starts_tried": 6}, {"distance_Å": 1.1, "screening": 0.00474, "electrons": "28 σ, 28 π, 8 δ", "spin": 0, "S²": 0.0, "highest_filled_level_eV": -3.97, "dipole_D": 0.29, "starts_tried": 11}, {"distance_Å": 1.2, "screening": 0.00303, "electrons": "28 σ, 28 π, 8 δ", "spin": 0, "S²": 0.0, "highest_filled_level_eV": -3.14, "dipole_D": 0.23, "spin_in_other_methods": {"Hartree–Fock": 2}, "starts_tried": 30}, {"distance_Å": 1.3, "screening": 0.00185, "electrons": "28 σ, 28 π, 8 δ", "spin": 0, "S²": 0.0, "highest_filled_level_eV": -2.6, "dipole_D": 0.26, "spin_in_other_methods": {"Hartree–Fock": 2}, "next_configuration_eV": 0.84, "starts_tried": 30}, {"distance_Å": 1.4, "screening": 0.00107, "electrons": "28 σ, 28 π, 8 δ", "spin": 0, "S²": 0.0, "highest_filled_level_eV": -2.27, "dipole_D": 0.38, "spin_in_other_methods": {"Hartree–Fock": 2}, "next_configuration_eV": 0.2, "starts_tried": 38}, {"distance_Å": 1.5, "screening": 0.000546, "electrons": "29 σ, 28 π, 7 δ", "spin": 2, "S²": 2.01, "highest_filled_level_eV": -3.26, "dipole_D": 1.25, "spin_in_other_methods": {"LDA": 0, "MP2": 0, "CCSD(T)": 0}, "next_configuration_eV": 0.34, "starts_tried": 37}, {"distance_Å": 1.6, "screening": 0.000216, "electrons": "29 σ, 28 π, 7 δ", "spin": 2, "S²": 2.03, "highest_filled_level_eV": -3.39, "dipole_D": 1.34, "spin_in_other_methods": {"MP2": 0}, "next_configuration_eV": 0.76, "starts_tried": 36}, {"distance_Å": 1.8, "screening": -6.74e-05, "electrons": "30 σ, 28 π, 6 δ", "spin": 2, "S²": 2.48, "highest_filled_level_eV": -3.62, "dipole_D": 0.3, "spin_in_other_methods": {"MP2": 0}, "next_configuration_eV": 0.07, "starts_tried": 38}, {"distance_Å": 2.0, "screening": -0.000156, "electrons": "30 σ, 28 π, 6 δ", "spin": 2, "S²": 2.81, "highest_filled_level_eV": -3.48, "dipole_D": 0.55, "next_configuration_eV": 0.12, "starts_tried": 35}]}, "convergence_with_the_basis": [{"distance_Å": 0.4, "r²SCAN_eV": {"double_zeta": 3063.3, "triple_zeta": 3034.4, "quadruple_zeta": 3031.1}, "triple_over_quadruple_in_%": 0.1}, {"distance_Å": 0.8, "r²SCAN_eV": {"double_zeta": 302.1, "triple_zeta": 298.7, "quadruple_zeta": 297.9}, "triple_over_quadruple_in_%": 0.3}, {"distance_Å": 1.2, "r²SCAN_eV": {"double_zeta": 35.21, "triple_zeta": 34.85, "quadruple_zeta": 34.7}, "triple_over_quadruple_in_%": 0.4}, {"distance_Å": 1.6, "r²SCAN_eV": {"double_zeta": 1.82, "triple_zeta": 1.868, "quadruple_zeta": 1.827}, "triple_over_quadruple_in_%": 2.2}], "against_VASP": {"about": "How close VASP's PAW files can come. These are other runs than those above: r²SCAN without spin and with Fermi smearing of 0.3 eV, for the pair and its atoms, so that both codes treat spin and occupations alike. The values are free energies. VASP had its PBE-made files, a cubic box of 11 Å and the stated cutoff. Its error is against PySCF with all electrons, and includes those of its frozen cores, its overlapping spheres, its cutoff and its box, and that of PySCF's basis. The box's reached 3.5% in tests with Cs, at 3 eV. VASP's error is given as a percentage only where the all-electron repulsion is over 3 eV. A null is a run that didn't converge or finish, as VASP's may not where its spheres overlap far.", "values": [{"distance_Å": 0.9, "all_electrons_eV": 166.6, "VASP_eV": {"Cr and Zr_sv at 400 eV": 100.4, "Cr_pv and Zr_sv at 400 eV": 131.2, "Cr_sv_GW and Zr_sv_GW at 900 eV": 185.7}, "error_in_%": {"Cr and Zr_sv at 400 eV": -39.7, "Cr_pv and Zr_sv at 400 eV": -21.3, "Cr_sv_GW and Zr_sv_GW at 900 eV": 11.4}}, {"distance_Å": 1.0, "all_electrons_eV": 95.57, "VASP_eV": {"Cr and Zr_sv at 400 eV": 59.67, "Cr_pv and Zr_sv at 400 eV": 78.1, "Cr_sv_GW and Zr_sv_GW at 900 eV": 104.8}, "error_in_%": {"Cr and Zr_sv at 400 eV": -37.6, "Cr_pv and Zr_sv at 400 eV": -18.3, "Cr_sv_GW and Zr_sv_GW at 900 eV": 9.7}}, {"distance_Å": 1.1, "all_electrons_eV": 54.36, "VASP_eV": {"Cr and Zr_sv at 400 eV": 36.82, "Cr_pv and Zr_sv at 400 eV": 49.75, "Cr_sv_GW and Zr_sv_GW at 900 eV": 57.95}, "error_in_%": {"Cr and Zr_sv at 400 eV": -32.3, "Cr_pv and Zr_sv at 400 eV": -8.5, "Cr_sv_GW and Zr_sv_GW at 900 eV": 6.6}}, {"distance_Å": 1.2, "all_electrons_eV": 29.53, "VASP_eV": {"Cr and Zr_sv at 400 eV": 22.74, "Cr_pv and Zr_sv at 400 eV": 29.65, "Cr_sv_GW and Zr_sv_GW at 900 eV": 30.76}, "error_in_%": {"Cr and Zr_sv at 400 eV": -23.0, "Cr_pv and Zr_sv at 400 eV": 0.4, "Cr_sv_GW and Zr_sv_GW at 900 eV": 4.2}}, {"distance_Å": 1.3, "all_electrons_eV": 14.26, "VASP_eV": {"Cr and Zr_sv at 400 eV": 12.8, "Cr_pv and Zr_sv at 400 eV": 15.01, "Cr_sv_GW and Zr_sv_GW at 900 eV": 14.58}, "error_in_%": {"Cr and Zr_sv at 400 eV": -10.2, "Cr_pv and Zr_sv at 400 eV": 5.3, "Cr_sv_GW and Zr_sv_GW at 900 eV": 2.3}}, {"distance_Å": 1.4, "all_electrons_eV": 4.952, "VASP_eV": {"Cr and Zr_sv at 400 eV": 5.597, "Cr_pv and Zr_sv at 400 eV": 5.729, "Cr_sv_GW and Zr_sv_GW at 900 eV": 4.961}, "error_in_%": {"Cr and Zr_sv at 400 eV": 13.0, "Cr_pv and Zr_sv at 400 eV": 15.7, "Cr_sv_GW and Zr_sv_GW at 900 eV": 0.2}}, {"distance_Å": 1.5, "all_electrons_eV": -0.516, "VASP_eV": {"Cr and Zr_sv at 400 eV": 0.669, "Cr_pv and Zr_sv at 400 eV": 0.32, "Cr_sv_GW and Zr_sv_GW at 900 eV": -0.573}}, {"distance_Å": 1.6, "all_electrons_eV": -3.536, "VASP_eV": {"Cr and Zr_sv at 400 eV": -2.444, "Cr_pv and Zr_sv at 400 eV": -2.714, "Cr_sv_GW and Zr_sv_GW at 900 eV": -3.579}}, {"distance_Å": 1.8, "all_electrons_eV": -5.721, "VASP_eV": {"Cr and Zr_sv at 400 eV": -5.212, "Cr_pv and Zr_sv at 400 eV": -5.231, "Cr_sv_GW and Zr_sv_GW at 900 eV": -5.727}}, {"distance_Å": 2.0, "all_electrons_eV": -5.801, "VASP_eV": {"Cr and Zr_sv at 400 eV": -5.67, "Cr_pv and Zr_sv at 400 eV": -5.609, "Cr_sv_GW and Zr_sv_GW at 900 eV": -5.788}}, {"distance_Å": 2.2, "all_electrons_eV": -5.136, "VASP_eV": {"Cr and Zr_sv at 400 eV": -5.126, "Cr_pv and Zr_sv at 400 eV": -5.037, "Cr_sv_GW and Zr_sv_GW at 900 eV": -5.113}}]}, "notes_on_the_results": {"doubts": ["At 1.6 Å a coupled-cluster amplitude is over 0.25, so one determinant describes the pair poorly, and MP2 and CCSD(T) are less sure there.", "At 1.2, 1.3, 1.4, 1.5, 1.6, 1.8, 2 Å MP2 is over 1.5 eV and over 10% from CCSD(T), so its second order isn't enough there."]}, "run_times": ["a free atom's levels in PySCF, in r²SCAN and then Hartree–Fock, to choose its frozen core, 2 runs (1 atoms): 7 s each on 16 vCPUs (AMD EPYC).", "all-electron runs of a free atom in PySCF: a search of its configurations in r²SCAN, and then LDA, PBE0, ωB97M-V, Hartree–Fock, MP2 and CCSD(T), 2 runs (1 atoms): 36 to 186 s each on 16 vCPUs (AMD EPYC, Intel Xeon).", "all-electron runs of the pair at each distance in PySCF: a search of its configurations in r²SCAN, and then LDA, PBE0, ωB97M-V, Hartree–Fock, MP2 and CCSD(T) (2 atoms): 6,391 s on 32 vCPUs (AMD EPYC).", "a search of the pair's configurations, in all-electron Hartree–Fock in PySCF (2 atoms): 2,441 s on 16 vCPUs (AMD EPYC).", "all-electron runs of a free atom in PySCF, from each high-spin filling of its s and d orbitals: r²SCAN, LDA, PBE0, ωB97M-V, Hartree–Fock, MP2 and CCSD(T), 2 runs (1 atoms): 90 to 259 s each on 16 vCPUs (AMD EPYC).", "all-electron r²SCAN single points without spin in PySCF, of the pair and its atoms (2 atoms): 224 s on 16 vCPUs (AMD EPYC)."]}